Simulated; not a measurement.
{"formula": "Hf5Ru6In", "space_group": "Immm", "property": "electric field gradients and quadrupole couplings", "method": {"name": "r²SCAN", "program": "dft", "known_error": "In our tests on 74 crystals, 83 quadrupole couplings of various elements lay typically 10% from the measured ones, and within 25% four times in five, though small ones can be far off."}, "notes": ["The gradients are for atoms at rest. Vzz is the tensor's principal value of largest size. A coupling is the size of eQVzz/h, for the isotope's tabulated quadrupole moment Q (Stone, IAEA, INDC(NDS)-0833, 2021). A site's number counts its element's sites in the structure's order.", "Spin–orbit coupling is left out, which can move the gradients at and beside Hf and In. In our tests it moved some heavy elements' by next to nothing, and Bi's in Bi₂Se₃ by over half."], "caution": "Some of these results are doubtful; see the notes after them.", "values": {"sites": {"Hf1": {"Vzz_1e21_V_per_m2": -8.89, "asymmetry": 0.63, "isotope": "177Hf", "quadrupole_coupling_size_MHz": 724, "highest_NQR_line_MHz": 149}, "Hf2": {"Vzz_1e21_V_per_m2": 3.89, "asymmetry": 0.61, "isotope": "177Hf", "quadrupole_coupling_size_MHz": 317, "highest_NQR_line_MHz": 65.2}, "Hf3": {"Vzz_1e21_V_per_m2": null}, "Ru1": {"Vzz_1e21_V_per_m2": 2.96, "asymmetry": 0.49, "isotope": "101Ru", "quadrupole_coupling_size_MHz": 32.9, "highest_NQR_line_MHz": 9.47}, "Ru2": {"Vzz_1e21_V_per_m2": -1.61, "asymmetry": 0.49, "isotope": "101Ru", "quadrupole_coupling_size_MHz": 17.9, "highest_NQR_line_MHz": 5.14}, "In": {"Vzz_1e21_V_per_m2": -0.92, "asymmetry": 0.1, "Vzz_axis": "along a", "isotope": "115In", "quadrupole_coupling_size_MHz": 17.1, "highest_NQR_line_MHz": 2.85}}}, "structure": {"cell": {"a": 4.554, "b": 6.462, "c": 13.642}, "sites": [["Hf", "2a", 0, 0, 0], ["Hf", "4i", 0, 0, 0.339], ["Hf", "4j", 0.5, 0, 0.1683], ["Ru", "4h", 0, 0.2588, 0.5], ["Ru", "8l", 0, 0.246, 0.1693], ["In", "2d", 0.5, 0, 0.5]], "relaxed_in": "r²SCAN", "starting_structure": "a guess, made by putting other elements into another crystal's structure, and relaxing or resizing it with learned potentials"}, "ground_state": {"method": "r²SCAN", "program": "dft", "energy_above_hull_meV_per_atom": 0, "magnetic_order": "none"}, "notes_on_the_results": {"notes": ["In 10²¹ V/m², Vzz comes out as +0.22 (asymmetry 0.71) at Hf3. That isn't given as a value, since it changes much with the k-points.", "At In, a coarser mesh of k-points changes the gradient by 6%.", "By Löwdin's projections, In's p orbital along the axis of Vzz holds 0.81 electrons, and the two across it 0.80 each on average. These counts move charge from anions to cations, so they compare only between sites with like neighbours, and to about 0.03 electron. In our tests an imbalance of under 0.2 electron followed the gradient poorly.", "At Hf1, Hf2, Ru1 and Ru2, a coarser mesh of k-points may change the gradient by up to a quarter, or by 0.04 × 10²¹ V/m² where it is small."]}, "run_times": {"this_property": ["r²SCAN single point with electric field gradients, 2 runs (12 atoms): 16 s (480 k-points) and 23 s (960 k-points) on 16 vCPUs (AMD EPYC).", "r²SCAN single point (12 atoms, 480 k-points): 23 s on 16 vCPUs (AMD EPYC).", "Together these used 17 vCPU-minutes."]}}